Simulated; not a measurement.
{"material": "amorphous In₂₀Te₈₀", "nominal_atomic_percent": {"In": 20.0, "Te": 80.0}, "how_its_cells_were_made": "A learned potential (a NEP) cooled 6 melts of about 100 atoms (starting temperature 1200 K) at 0.7 K/ps, under 0.3 GPa, and another, PET-MAD, annealed them. VASP, in r²SCAN+rVV10 without spin, then relaxed each glass's atoms and volume at 0 K. The melts were cooled under a load, which was chosen to bring six trial glasses near their measured densities. So fast a quench leaves more disorder than a real glass has, and the composition may really crystallise or unmix.", "cell": "Number 1 of 6. One cell's values scatter about the glass's.", "atoms_in_the_cell": {"In": 20, "Te": 80}, "structure": {"method": "A learned potential's quench, last relaxed in r²SCAN+rVV10 by our DFT code.", "cubic_cell_side_angstrom": 15.38, "positions_angstrom": {"In": [[12.22, 4.59, 1.81], [7.42, 10.7, 12.45], [2.38, 6.61, 9.23], [14.47, 1.21, 8.81], [4.95, 0.12, 2.44], [0.71, 14.82, 2.4], [3.48, 4.75, 12.81], [0.93, 3.17, 4.93], [0.29, 9.57, 4.99], [9.99, 7.16, 5.4], [10.81, 12.24, 11.2], [3.45, 11.56, 3.36], [8.12, 11.0, 4.62], [11.04, 8.61, 9.53], [9.49, 15.36, 5.51], [3.63, 9.33, 12.23], [13.69, 15.0, 12.07], [11.74, 8.66, 13.33], [3.42, 12.63, 14.49], [6.41, 6.91, 4.77]], "Te": [[12.61, 2.0, 2.75], [5.09, 7.25, 8.92], [4.47, 2.05, 12.16], [10.69, 0.07, 14.99], [6.21, 3.26, 0.38], [15.04, 3.98, 11.67], [8.35, 9.62, 2.08], [2.02, 8.73, 1.19], [8.07, 4.89, 7.6], [14.4, 5.08, 5.72], [10.24, 12.69, 5.01], [3.68, 9.22, 5.09], [12.34, 0.68, 5.9], [13.07, 11.45, 7.59], [7.06, 10.9, 9.71], [5.95, 8.63, 13.53], [12.45, 14.54, 8.2], [0.71, 11.01, 2.42], [11.91, 6.83, 7.39], [11.94, 1.32, 10.59], [10.24, 5.41, 11.3], [6.31, 14.34, 6.27], [12.54, 3.32, 12.77], [4.11, 10.54, 9.65], [5.17, 2.96, 9.61], [1.67, 10.57, 13.86], [8.69, 0.96, 2.98], [8.3, 1.22, 7.77], [3.92, 13.87, 8.29], [7.33, 13.51, 13.43], [0.54, 5.56, 0.11], [6.22, 2.2, 3.82], [3.51, 3.87, 4.01], [8.69, 7.56, 10.47], [13.51, 9.12, 0.06], [7.71, 14.05, 8.86], [9.98, 2.77, 14.66], [8.64, 4.79, 4.74], [7.92, 8.73, 6.4], [10.84, 7.97, 2.76], [6.36, 7.73, 2.07], [3.74, 1.32, 0.17], [1.1, 3.32, 14.0], [0.86, 0.55, 11.01], [12.81, 9.68, 5.43], [9.57, 5.62, 1.84], [4.5, 5.39, 6.23], [0.79, 11.81, 6.81], [0.53, 0.67, 6.34], [3.07, 0.96, 7.63], [1.04, 10.29, 9.09], [1.57, 14.76, 15.09], [10.65, 4.41, 8.29], [7.12, 13.81, 2.01], [5.83, 5.4, 10.84], [15.35, 2.23, 2.34], [13.43, 0.08, 14.82], [10.1, 6.41, 13.97], [12.17, 12.55, 2.02], [10.03, 10.9, 13.54], [9.12, 14.57, 11.51], [13.58, 12.38, 11.16], [2.04, 13.36, 10.51], [5.62, 11.75, 5.57], [13.68, 6.57, 3.21], [2.07, 3.85, 8.92], [5.21, 11.68, 1.1], [4.7, 5.52, 15.24], [13.06, 5.64, 14.68], [4.71, 13.63, 12.19], [7.36, 2.48, 13.33], [13.52, 11.9, 15.11], [13.31, 8.4, 11.07], [0.36, 7.89, 7.76], [10.26, 11.17, 8.58], [1.91, 7.48, 3.78], [2.95, 14.36, 4.05], [14.6, 4.08, 8.56], [1.9, 7.04, 11.99], [14.24, 13.23, 3.81]]}}, "density": {"method": "The volume that VASP's r²SCAN+rVV10 gave after the learned potential's quench.", "known_error": "It was about 4% under the measured density in 32 chalcogenide glasses and films.", "g_per_cm3": 5.71}, "thermal_conductivity": {"method": "Calculated by the harmonic theory of Allen and Feldman, in r²SCAN+rVV10 without spin, by our plane-wave PAW DFT code. That relaxed the cell's atoms again at its volume, to 0.003 eV/Å, and found its force constants by perturbation theory, at 300 eV and Γ. They were interpolated to 4×4×4 wavevectors. The long-ranged forces of the Born charges are left out in this cell, where the filled and empty levels at that k-point, which may be a defect's, lie within 0.5 eV, and the levels there are smeared by 0.05 eV. A mode's diffusivity sums its couplings to the others by the heat flux, and we gave that sum's delta function a Gaussian's standard deviation of 0.26 meV, which is four spacings of the lower half of the modes. The modes have Bose–Einstein statistics, and the structure is frozen at every temperature. Anharmonicity, the long free paths of sound waves, any electrons' heat and a film's interfaces are left out.", "known_error": "It usually reads low, and it failed its check on changes. For about 35 chalcogenide glasses and films at room temperature, it gave a median of about 0.75 of the measured value, and 0.6 to 1.15 for eight in ten. Most bulk selenides read about 0.7, as did Ge₂Sb₂Te₅, the best-measured film, while one laboratory's films and two Te-rich glasses mostly read high. It followed the changes among bulk Ge–Ga–Se glasses, but among like tellurides it did worse than assuming none. Other temperatures are unchecked, and many such glasses soften or crystallise below 600 K.", "at_300_k_w_per_m_k": 0.126, "along_x_y_and_z_at_300_k_w_per_m_k": [0.135, 0.117, 0.124], "by_temperature_w_per_m_k": {"100 K": 0.119, "150 K": 0.123, "200 K": 0.124, "250 K": 0.125, "300 K": 0.126, "400 K": 0.126, "500 K": 0.126, "600 K": 0.126}}, "run_times": ["r²SCAN+rVV10 relaxation, perturbation theory and Allen–Feldman sums in our DFT code (100 atoms): 3,487 s on 16 vCPUs (AMD EPYC)."]}